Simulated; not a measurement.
{"formula": "Al2TeSe2", "space_group": "I4_1md", "property": "point defect", "of": {"defect": "F on Se's site"}, "method": {"name": "r²SCAN+rVV10 supercell at one k-point, searched from several starting structures in PBEsol, corrected for its size, and set against HSE06's band edges", "program": "VASP 6.6.1, with our DFT code for the band edges and the permittivity, and pydefect 0.10.1 for the correction"}, "notes": ["Charges from +1 to −1 were calculated, in a supercell of 50 atoms whose images lie 10.7 Å apart. There, at one mean-value k-point, away from Γ, VASP relaxed twelve defect structures with PBEsol, and then, with r²SCAN+rVV10, the best at each charge that the defect held. A relaxation stops, often at its first step in the second functional, once it is predicted to gain under 4 meV more in the first or 8 meV in the second, and that gain is counted. One that runs out of steps may have up to 50 meV left. The size correction (after Kumagai and Oba) uses a static permittivity of 6.8 to 8.1 by axis.", "The remaining notes are on the crystal's structure and ground state.", "The gap in r²SCAN+rVV10 is typically 20 to 30% too narrow, by our tests.", "With spin–orbit coupling a gap in r²SCAN+rVV10 is usually too narrow, so it needn't be nearer the real one than the gap without."], "caution": "Some of these results are doubtful; see the notes after them.", "structure": {"cell": {"a": 7.27, "c": 10.669}, "sites": [["Al", "8b", 0, 0.2213, 0], ["Te", "4a", 0, 0, 0.6017], ["Se", "8b", 0, 0.25, 0.2249]], "relaxed_in": "r²SCAN+rVV10", "starting_structure": "a calculated one, made by putting other elements into a structure from the Materials Project or the Crystallography Open Database and relaxing it with the learned potential PET-OMat"}, "values": {"host_band_gap_eV": 3.29, "stable_charges": [1, -1], "transition_levels": [{"charges": "+1/-1", "above_valence_band_eV": 1.83, "below_conduction_band_eV": 1.46}], "formation_energy_with_fermi_level_at_valence_band_top_eV": {"+1": -0.07, "0": 2.11, "-1": 3.59}, "formation_energy_with_fermi_level_in_mid_gap_eV": 1.58, "growth_for_these_energies": {"favours_the_defect": "most", "chemical_potentials_from_elements_at_0_K_eV": {"F": -5.21, "Se": -1.69}, "in_equilibrium_with": ["elemental Al", "solid AlF₃ from the Materials Project", "solid Al₇Te₁₀ from the Materials Project"]}, "capture_of_a_carrier": {"charge_before": 0, "captures": "electron", "zero_phonon_line_eV": 1.81, "relaxation_energy_eV": 1.56, "mean_phonon_energy_meV": null, "huang_rhys_factor": null, "classical_barrier_to_nonradiative_capture_eV": null, "emission_peak_if_radiative_eV": null, "emission_width_at_300_K_eV": null}}, "ground_state": {"method": "r²SCAN+rVV10", "program": "our DFT code", "energy_above_hull_meV_per_atom": 0, "magnetic_order": "none"}, "notes_on_the_results": {"notes": ["Aligned by the mean electrostatic potential, HSE06's valence-band top lies 0.30 eV below r²SCAN+rVV10's, and its conduction-band bottom 0.10 eV above r²SCAN+rVV10's, whose gap is 2.88 eV with the supercell's settings. These values leave out spin–orbit coupling, which narrows the ground state's gap by 0.12 eV. Unless it is said below, a deep level stays put while those edges move, so its depth changes by that edge's shift.", "The level (+1/−1) takes more than one electron at once (negative U), and there the charge 0 lies 0.35 eV higher.", "At a charge of +1, it has 2 Al at 1.84 Å, where Se had 3 Al at 2.41 to 2.44 Å (of which 1 Al is now 3.90 Å away), and lies 1.0 Å off the site, and one Al atom has moved 1.3 Å away from the defect's site. At a charge of −1, it has 2 Al at 1.77 to 1.97 Å, where Se had 3 Al at 2.41 to 2.44 Å (of which 1 Al is now 3.08 Å away), and lies 1.4 Å off the site.", "At a charge of 0 the defect can capture an electron from the conduction-band bottom, which frees 1.81 eV. The atoms then rearrange, by 14.4 amu^½ Å in mass-weighted distance, and give 1.56 eV to phonons, so the emission peaks at 0.25 eV. Of that relaxation, 0.04 eV is the correction for the cell's size, mostly for the ions' polarisation beyond it. The motion and its forces are only those within the cell. An atom moves by 1.5 Å or more, so that distance is too long if a like site lies nearer. By the forces that set off that motion, the phonons' mean energy is 12 meV, and so the Huang–Rhys factor is 127. That makes the band 0.33 eV wide at half its height in the cold, and 0.68 eV at 300 K. The two states' parabolas cross 0.01 eV up, which is the classical barrier to capture without light. Any error in HSE06's gap passes into these energies. This capture is at the level (0/−1), 1.48 eV above the valence-band top and 1.81 eV below the conduction-band bottom. That isn't among the levels above, since the state at a charge of 0 misses being stable by 0.35 eV where it comes nearest. In that state, with one unpaired electron and 57% of the atoms' spin on two Al, it has 2 Al at 1.84 Å, where Se had 3 Al at 2.41 to 2.44 Å (of which 1 Al is now 3.89 Å away), and lies 1.0 Å off the site, and one Al atom has moved 1.3 Å away from the defect's site. One pair of parabolas doesn't describe so long a move, so the phonons' energy, the Huang–Rhys factor and the barrier can't be trusted. By these energies so much of what the capture frees goes to phonons that it would hardly give light, so its peak and width are only for information. In our tests in GaN, this method's emission peaks were 0.15 to 0.9 eV too low.", "F₂ is taken as no richer than at 1000 K and 1 bar, and all else is at 0 K. With the Fermi level less than 0.07 eV above the valence-band top its energy is below zero, so it would form until it had pushed the Fermi level back.", "Only the nearest neighbours are listed, so longer bonds may be left out. HSE06 often makes so wide a gap too narrow, by a few tenths of an eV or, in the widest, by over 2 eV, so levels may lie further from one edge or both than is given, and one just inside the true gap may be missed. The edges' error also passes into the formation energies of charged states, and of those with a shallow or localised carrier."], "on_the_method": {"known_error": "Twenty donors' levels were 0.15 eV from measured ones on average, but the seven deeper than 0.1 eV were 0.4 off and the worst 1.4; formation energies were 0.5 eV off for Schottky and Frenkel pairs, nearly all in halides, and a like calculation of neutral oxygen vacancies was 0.8 eV off."}}, "run_times": {"this_property": ["Our DFT code, r²SCAN single point, 2 runs (10 atoms): 10 s (75 k-points) and 13 s (5×5×5 k-mesh) on 4 vCPUs (AMD EPYC).", "Our DFT code, r²SCAN single point with band energies, 2 runs (10 atoms, 75 k-points): 21 s (bands at 43 k-points) and 21 s (bands at 28 k-points) on 4 vCPUs (AMD EPYC).", "Our DFT code, HSE06 single point with band energies (10 atoms, 75 k-points, bands at 2 k-points): 1.7 min on 16 vCPUs (Intel Xeon).", "Our DFT code, r²SCAN single point with band energies (10 atoms, 75 k-points, bands at 4 k-points): 13 s on 4 vCPUs (Intel Xeon).", "Our DFT code, r²SCAN DFPT Γ-point phonons, permittivity and Born charges with their ground state (10 atoms, 75 k-points, further k-points of its own for the field's response): 65 s on 16 vCPUs (Intel Xeon).", "pydefect, finite-size charge corrections, 12 runs: 1 to 3 s each on 4 vCPUs (AMD EPYC), summing to 22 s.", "Its runs, timed or not, include those on the perfect crystal, and any on an element, but not those behind its hull of competing phases."]}}